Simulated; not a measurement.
{"property": "how strain changes a hop's barrier", "host": "fluorite-type CaF2", "formula": "CaF2", "defect": "O on a site of F paired with a vacancy of F", "symbol": "O_F–v_F", "method": "Plane-wave PAW DFT in our DFT code, in a supercell of 120 sites with one k-point away from Γ, Gaussian smearing of 0.01 eV and no symmetry, at 0 K and without vibrations, dispersion or spin–orbit coupling. The starts are the lowest form and the highest saddle of the lowest path for long-range travel that a search with elastic bands had found in r²SCAN, without strain and with an older build. That path keeps the vacancy within 3.9 Å of the guest. r²SCAN relaxed the atoms to 0.005 eV/Å without strain, and to 0.01 at each strain of the series. The saddle, to twice those forces, came from a minimum-mode search that tested its curvature and order once but not its ends, and was mostly followed by relaxations across that mode and our own Newton steps along it. HSE06 and PBEsol each moved the atoms again, without strain. Each method has its own lattice and elastic constants, and its cutoff's middle is 570 eV in r²SCAN, 510 eV in HSE06 and 510 eV in PBEsol. Each relaxed cell was searched for lower electronic states. A strained one starts from the unstrained structure and magnetic order, so another form may come lower under strain. Dipoles come from the stress less the perfect supercell's, averaged over the defect's own symmetry.", "known_error": "This kind missed its check against measurements. The main methods missed five measured migration volumes, all small, by 93% of their mean size on average. Only one was in a host with a gap, germanium, where r²SCAN has the right sign but over twice the size. No saddle's anisotropy was checked. A migration volume can depend on the supercell's size, mostly in oxides and Ge. In r²SCAN a larger supercell changed 13 of 77 migration volumes by over 10% and 0.5 Å³, with a median of 19% among those. Ten of them were among the 32 in oxides, and two among the five in Ge.", "definitions": "Strain and stress are positive in tension. The conventional cell's a lies along x and its b in the plane of x and y, and tensors are listed as xx, yy, zz, yz, xz and xy. The elastic dipole is minus the formation energy's slope in the strain, with the atoms' chemical potentials fixed. The relaxation volume is that energy's slope in the pressure, where 1 Å³ is 6.24 meV/GPa. It's the crystal's change of volume at a fixed number of sites. An atom's listed neighbours are only its nearest, and may leave out bonds that are over about a tenth longer. So these volumes and the series leave out the new site that a vacancy's atom may take elsewhere, which its formation volume and enthalpy would include. The barrier is the saddle's energy over the lowest form's, which needn't lie beside it, and leaves out the defect's formation. The migration dipole is the saddle's less the mean over the lowest form's orientations, and a positive migration volume means that pressure raises the barrier. Under biaxial strain the crystal is a film on the named plane with a free face, and under uniaxial stress a bar along the named direction with free sides, both by linear elasticity. Slopes are for the printed orientation under each equivalent plane or direction. The series takes at each sign the one that lowers the energy most, as if the defect could turn, and does so for the form and the saddle separately, so it gives the easiest copy of this hop, which needn't be enough for long-range travel. The barrier's slopes hold only while a strain splits the lowest form's orientations by less than kT.", "notes": ["This charge needn't be the stable one at a given Fermi level."], "host_crystal": {"space_group": "Fm-3m", "a_b_c_Å": {"r²SCAN": [5.438, 5.438, 5.438], "HSE06": [5.468, 5.468, 5.468], "PBEsol": [5.42, 5.42, 5.42]}, "volume_per_atom_Å3": {"r²SCAN": 13.4, "HSE06": 13.62, "PBEsol": 13.27}, "bulk_modulus_GPa": {"r²SCAN": 89, "HSE06": 83, "PBEsol": 86}, "elastic_constants_in_r²SCAN_GPa": {"C11": 172, "C12": 48, "C44": 35}, "band_gap_eV": {"r²SCAN": 8.03, "HSE06": 9.34, "PBEsol": 7.24}, "gap_under_pressure_meV_per_GPa": {"r²SCAN": 67.1, "HSE06": 76.0, "PBEsol": 67.5}}, "lowest_form": {"charge": 0, "net_spin_μB": 0, "structure_in_r²SCAN": {"point_group_within_0.1_Å": "mm2", "in_words": "One O has 4 Ca at 2.21 to 2.29 Å, and lies 0.17 Å from a site of F, which in the perfect crystal has 4 neighbours at a mean 2.35 Å. A site of F, which in the perfect crystal has 4 neighbours at a mean 2.35 Å, is empty, with 4 Ca at 2.49 to 2.53 Å from its middle.", "nearest_atoms_Å": ["O 0.00 0.00 -1.28", "Ca 1.38 -1.38 -0.26", "Ca -1.38 1.38 -0.26", "Ca 1.27 1.27 -2.68", "Ca -1.27 -1.27 -2.69", "Ca 1.46 1.47 2.72", "Ca -1.47 -1.47 2.72"]}, "Bader_charges_and_volumes_in_r²SCAN": "O -1.48 e and 19.2 Å³; the perfect host's Ca +1.69 e and 11.3 Å³; the perfect host's F -0.85 e and 14.4 Å³", "elastic_dipole_eV": {"r²SCAN": [1.1, 1.1, -0.2, 0.0, 0.0, -0.1], "HSE06": [1.0, 1.0, -0.1, 0.0, 0.0, -0.1], "PBEsol": [1.0, 1.0, -0.1, 0.0, 0.0, -0.1]}, "relaxation_volume_Å3": {"r²SCAN": 1.2, "HSE06": 1.3, "PBEsol": 1.1}}, "saddle": {"charge": 0, "net_spin_μB": 0, "structure_in_r²SCAN": {"point_group_within_0.1_Å": "mm2", "in_words": "One O lies between the sites, with 2 Ca at 2.08 Å. A site of F, which in the perfect crystal has 4 neighbours at a mean 2.35 Å, is empty, with 1 Ca at 2.26 Å and 3 Ca at 2.43 to 2.47 Å from its middle. A second has the same distances.", "nearest_atoms_Å": ["O 0.18 0.18 0.01", "Ca -1.52 1.39 -0.01", "Ca 1.39 -1.52 0.00", "Ca 1.27 1.27 -2.54", "Ca 1.27 1.28 2.54", "Ca -1.52 -1.51 -2.72", "Ca -1.52 -1.51 2.71"]}, "Bader_charges_and_volumes_in_r²SCAN": "O -1.48 e and 21.8 Å³", "elastic_dipole_eV": {"r²SCAN": [3.4, 3.4, -3.9, 0.0, 0.0, -1.9], "HSE06": [3.5, 3.5, -3.6, 0.0, 0.0, -1.6], "PBEsol": [3.3, 3.3, -3.6, 0.0, 0.0, -1.7]}, "relaxation_volume_Å3": {"r²SCAN": 1.7, "HSE06": 2.1, "PBEsol": 1.8}}, "hop": {"largest_moves_between_its_ends": "O by (0.0, 0.0, 2.4) Å", "barrier_eV": {"r²SCAN": 1.01, "HSE06": 1.04, "PBEsol": 1.0}, "migration_dipole_eV": {"r²SCAN": [2.8, 2.8, -4.6, 0.0, 0.0, -1.9], "HSE06": [2.8, 2.8, -4.3, 0.0, 0.0, -1.6], "PBEsol": [2.7, 2.7, -4.2, 0.0, 0.0, -1.7]}, "migration_volume_Å3": {"r²SCAN": 0.6, "HSE06": 0.9, "PBEsol": 0.7}, "slopes_of_the_barrier": {"meV_per_%_of_biaxial_strain": {"(0 0 1)": {"r²SCAN": -81, "HSE06": -79, "PBEsol": -77}, "(0 1 0), (1 0 0)": {"r²SCAN": 34, "HSE06": 29, "PBEsol": 30}}, "meV_per_%_of_strain_under_uniaxial_stress": {"[1 1 0]": {"r²SCAN": 6, "HSE06": 3, "PBEsol": 5}, "[1 -1 0]": {"r²SCAN": -50, "HSE06": -44, "PBEsol": -45}, "[1 0 -1], [0 1 1], [1 0 1], [0 1 -1]": {"r²SCAN": 9, "HSE06": 8, "PBEsol": 8}}}, "classical_rates_with_an_assumed_prefactor_of_1e13_per_s": {"at_400_°C": {"log10_of_hops_per_s": {"r²SCAN": 5.4, "HSE06": 5.2, "PBEsol": 5.5}, "factor_at_1_GPa_of_pressure": {"r²SCAN": 0.94, "HSE06": 0.91, "PBEsol": 0.93}, "range_of_the_methods_in_decades": 0.3}}}, "agreement_of_the_methods": "Each of the defect's volumes and slopes has 3 methods. Of the 7 that aren't close to zero, they agree on every sign, and their range is a median 13% of the largest size. With r²SCAN in VASP at 600 eV, on the same lattice, elastic constants and k-points, the migration volume is 0.6 Å³ against 0.6, which differs by 0% of the host's volume per atom. Its dipole's components change by up to 0.0 eV and its principal values by 0.0, of at most 4.7.", "series_in_r²SCAN": {"hydrostatic_pressure": {"volume_change_%": [-1.5, 0.0, 1.5], "pressure_GPa": [1.39, 0.0, -1.29], "lowest_form": {"change_in_formation_energy_meV": [8, 0, -11], "mean_distance_from_O_to_its_4_nearest_Ca_Å": [2.236, 2.244, 2.252], "mean_distance_from_an_empty_site_of_F_to_its_neighbours_Å": [2.492, 2.506, 2.52]}, "saddle": {"change_in_formation_energy_meV": [13, 0, -17], "mean_distance_from_O_to_its_2_nearest_Ca_Å": [2.081, 2.084, 2.087], "mean_distance_from_an_empty_site_of_F_to_its_neighbours_Å": [2.392, 2.405, 2.418]}, "barrier_eV": [1.019, 1.014, 1.009]}, "biaxial_strain_on_(0 0 1)_unless_another_is_named": {"strain_%": [-2.0, -1.0, 0.0, 1.0, 2.0], "stress_GPa": [-4.1, -1.99, 0.0, 1.87, 3.64], "volume_change_per_unit_strain": 1.44, "lowest_form": {"plane": ["(0 1 0)", "(0 1 0)", null, "(0 0 1)", "(0 0 1)"], "change_in_formation_energy_meV": [-16, -2, 0, -28, -65], "mean_distance_from_O_to_its_4_nearest_Ca_Å": [2.232, 2.238, 2.244, 2.255, 2.266], "mean_distance_from_an_empty_site_of_F_to_its_neighbours_Å": [2.478, 2.492, 2.506, 2.518, 2.53]}, "saddle": {"plane": ["(0 1 0)", "(0 1 0)", null, "(0 0 1)", "(0 0 1)"], "change_in_formation_energy_meV": [-82, -33, 0, -95, -200], "mean_distance_from_O_to_its_2_nearest_Ca_Å": [2.09, 2.087, 2.084, 2.098, 2.114], "mean_distance_from_an_empty_site_of_F_to_its_neighbours_Å": [2.375, 2.39, 2.405, 2.413, 2.419]}, "barrier_eV": [0.948, 0.984, 1.014, 0.947, 0.879]}, "uniaxial_stress_along_[1 1 0]_unless_another_is_named": {"strain_%": [-1.0, 0.0, 1.0], "stress_GPa": [-1.04, 0.0, 1.02], "volume_change_per_unit_strain": 0.38, "lowest_form": {"direction": ["[1 0 -1]", null, "[1 -1 0]"], "change_in_formation_energy_meV": [0, 0, -9], "mean_distance_from_O_to_its_4_nearest_Ca_Å": [2.243, 2.244, 2.249], "mean_distance_from_an_empty_site_of_F_to_its_neighbours_Å": [2.503, 2.506, 2.507]}, "saddle": {"direction": ["[1 0 -1]", null, "[1 -1 0]"], "change_in_formation_energy_meV": [-10, 0, -51], "mean_distance_from_O_to_its_2_nearest_Ca_Å": [2.085, 2.084, 2.095], "mean_distance_from_an_empty_site_of_F_to_its_neighbours_Å": [2.401, 2.405, 2.404]}, "barrier_eV": [1.005, 1.014, 0.972]}}, "run_times": ["r²SCAN relaxation and search for lower states of the perfect supercell, in our DFT code (120 atoms): 142 s on 8 vCPUs (AMD EPYC).", "r²SCAN relaxation and search for lower states, in our DFT code (119 atoms): 146 s on 8 vCPUs (Intel Xeon).", "r²SCAN relaxations and searches for lower states under strain of the perfect supercell, in our DFT code, 5 runs (120 atoms): 189 to 493 s each on 8 vCPUs (AMD EPYC, Intel Xeon).", "r²SCAN relaxations and searches for lower states under strain, in our DFT code (119 atoms): 671 s on 8 vCPUs (AMD EPYC).", "r²SCAN saddle search and search for lower states, in our DFT code (119 atoms): 744 s on 8 vCPUs (Intel Xeon).", "r²SCAN saddle searches and searches for lower states under strain, in our DFT code (119 atoms): 1,041 s on 8 vCPUs (Intel Xeon).", "HSE06 relaxation and search for lower states of the perfect supercell, in our DFT code (120 atoms): 22 s on one H200.", "HSE06 relaxation and search for lower states, in our DFT code (119 atoms): 24 s on one H200.", "HSE06 saddle search and search for lower states, in our DFT code (119 atoms): 21 s on one H200.", "PBEsol relaxation and search for lower states of the perfect supercell, in our DFT code (120 atoms): 75 s on 8 vCPUs (AMD EPYC).", "PBEsol relaxation and search for lower states, in our DFT code (119 atoms): 72 s on 8 vCPUs (AMD EPYC).", "PBEsol saddle search and search for lower states, in our DFT code (119 atoms): 107 s on 8 vCPUs (Intel Xeon)."]}